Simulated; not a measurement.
{"formula": "Sc4Au2In5", "space_group": "P2/m", "property": "relaxed structure and formation energy", "method": {"name": "r²SCAN", "program": "our DFT code", "known_error": "On alloys and other crystals with few anions or none in our tests, it missed measured formation enthalpies by 0.05 eV per atom and volumes by 1.5% on average. Its competing phases and elements may have used any of our builds. Put on one zero, their energies agreed within 0.13 meV per atom in nine of ten, but about one magnetic run in fifty ended in another state."}, "notes": ["The values with spin–orbit coupling rest on a further run, with no atom moved. All the others leave it out. In our tests on six compounds, our DFT code and VASP differed by 0.01 eV per atom on average in the coupling's effect on the formation energy.", "The hull is built from a list of measured and predicted phases of these elements, in the same method. Most of those were relaxed by a learned potential and then loosely by DFT, which in a few left the potential's cell as it was.", "In our tests the cohesive energies of 22 transition metals missed by 0.4 eV per atom on average, and a compound carries its elements' errors in proportion.", "The states at the Fermi level are averaged over about 0.1 eV.", "A label such as Sc1 counts that element's sites, in the structure's order.", "The formation energy is relative to hcp Sc (ferromagnetic in r²SCAN, unlike the real metal; the moments lower that metal by about 40 meV per Sc atom), fcc Au and tetragonal In.", "Our list of phases has no other structure of this formula, so none was compared."], "values": {"formation_energy_eV_per_atom": -0.616, "energy_above_hull_meV_per_atom": 27, "cohesive_energy_eV_per_atom": 3.79, "band_gap_eV": 0.0, "states_at_fermi_level_per_eV_per_atom": 0.46, "unenhanced_sommerfeld_coefficient_mJ_per_K2_per_mol_of_atoms": 1.08, "density_g_per_cm3": 7.91, "volume_Å3_per_atom": 21.91, "magnetic_order": "none", "formation_energy_with_spin_orbit_eV_per_atom": -0.633, "band_gap_with_spin_orbit_eV": 0.0, "states_at_fermi_level_with_spin_orbit_per_eV_per_atom": 0.46, "dimensions_of_bonding": 3, "is_polar": false, "nearest_neighbours_Å": {"Au–Au": 2.79, "Sc–Au": 2.8, "Au–In": 2.87, "In–In": 3.01}, "neighbours": {"Sc1": "4 Au (2 at 2.86 and 2 at 2.89 Å), 6 In (2 at 3.12, 2 at 3.23 and 2 at 3.27 Å) and 2 Sc at 3.36 Å", "Sc2": "2 Au at 2.80 Å (74° apart), 8 In at 3.08 to 3.31 Å and 2 Sc at 3.36 Å", "Au": "3 Au (1 at 2.79 and 2 at 3.36 Å), 6 Sc (2 at 2.80, 2 at 2.86 and 2 at 2.89 Å) and 2 In at 2.87 and 2.91 Å", "In1": "6 In (2 at 3.01, 2 at 3.10 and 2 at 3.36 Å) and 4 Sc at 3.08 Å", "In2": "1 Au at 2.91 Å, 5 In at 3.10 to 3.36 Å and 6 Sc (2 at 3.12, 2 at 3.27 and 2 at 3.31 Å)", "In3": "1 Au at 2.87 Å, 5 In at 3.01 to 3.42 Å and 6 Sc (2 at 3.13, 2 at 3.14 and 2 at 3.23 Å)"}, "lowest_mixture_of_other_formulas": [{"formula": "Sc3Au2In3", "space_group": "P-62m", "share_of_atoms": 0.727, "formation_energy_eV_per_atom": -0.708, "structure_is_from": "OQMD"}, {"formula": "ScIn2", "space_group": "Cmmm", "share_of_atoms": 0.273, "formation_energy_eV_per_atom": -0.467, "structure_is_from": "the Materials Project"}], "energy_above_that_mixture_meV_per_atom": 27}, "structure": {"cell": {"a": 7.602, "b": 3.364, "c": 9.453, "beta": 94.36}, "sites": [["Sc", "2m", 0.2761, 0, 0.5694], ["Sc", "2m", 0.3071, 0, 0.1365], ["Au", "2n", 0.4198, 0.5, 0.362], ["In", "1b", 0, 0.5, 0], ["In", "2n", 0.0366, 0.5, 0.3287], ["In", "2n", 0.3431, 0.5, 0.8604]], "relaxed_in": "r²SCAN", "before_relaxation": {"source": "a calculated one from the Alexandria database", "space_group": "P2/m", "cell": {"a": 7.686, "b": 3.385, "c": 9.476, "beta": 93.95}, "sites": [["Sc", "2m", 0.2771, 0, 0.5729], ["Sc", "2m", 0.3012, 0, 0.1379], ["Au", "2n", 0.4181, 0.5, 0.3626], ["In", "1b", 0, 0.5, 0], ["In", "2n", 0.0356, 0.5, 0.3311], ["In", "2n", 0.348, 0.5, 0.8638]]}}, "notes_on_the_results": {"notes": ["DFT reaches this structure both by itself and after a learned potential has taken the relaxation's first steps. No distortion of lower symmetry was looked for, except any that an order of spins or orbitals brings, so the crystal may be unstable against one.", "No lower state came from starting with parallel or opposed spins."]}, "run_times": {"relaxation_and_ground_state": ["The learned potential PET-MAD, first guess at the structure, which DFT may not use (11 atoms): 13 s on 4 vCPUs (AMD EPYC).", "Our DFT code, r²SCAN single point, 5 runs (11 atoms): from 16 s (144 k-points, light settings) to 37 s (48 k-points, spin-polarised) on 4 vCPUs (AMD EPYC), summing to 1.9 min.", "Our DFT code, r²SCAN single point, 9 runs: from 9 s (11 atoms, 140 k-points, spin-polarised, light settings) to 23 s (22 atoms, 72 k-points, spin-polarised, light settings) on 16 vCPUs (AMD EPYC), summing to 2.0 min.", "Our DFT code, r²SCAN relaxation, 2 runs (11 atoms): 9 s (72 k-points, 4 steps) and 16 s (160 k-points, 6 steps) on 16 vCPUs (AMD EPYC).", "Our DFT code, r²SCAN single point with band energies (11 atoms, 180 k-points, bands at 261 k-points): 13 s on 16 vCPUs (AMD EPYC).", "Our DFT code, r²SCAN single point with density of states (11 atoms, 108 k-points, 864-point k-mesh for the density of states): 13 s on 16 vCPUs (AMD EPYC).", "Our DFT code, r²SCAN+SOC single point with density of states (11 atoms, 108 k-points, 864-point k-mesh for the density of states): 61 s on 16 vCPUs (AMD EPYC).", "Together these used 70 vCPU-minutes."]}}